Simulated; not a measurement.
{"formula": "Tl2TbTmS4", "space_group": "P2/m", "property": "relaxed structure and formation energy", "method": {"name": "r²SCAN+rVV10", "program": "our DFT code"}, "notes": ["A learned potential took the relaxation's first steps, and DFT finished it. No distortion of lower symmetry was looked for, except any that an order of spins or orbitals brings, so the crystal may be unstable against one.", "The values with spin–orbit coupling rest on a further run, with no atom moved. All the others leave it out. In our tests on six compounds, our DFT code and VASP differed by 0.01 eV per atom on average in the coupling's effect on the formation energy.", "The hull is built from a list of measured and predicted phases of these elements, in the same method. Most of those were relaxed by a learned potential and then loosely by DFT, which in a few left the potential's cell as it was.", "A label such as Tl1 counts that element's sites, in the structure's order.", "Our list of phases has no other structure of this formula, so none was compared.", "Tb and Tm are calculated as trivalent, with their 4f electrons held in the core, so those moments and levels are left out. Their PAW files are pslibrary's, regenerated with an added f projector that was set by agreement with VASP.", "Holding 4f in the core leaves false steps in formation energy from one lanthanide to the next. The energy above the hull mostly cancels these steps. A frozen 4f shell overstates the lanthanides' contraction. In our r²SCAN tests against measured cells, insulators' volumes were typically 2% too large with Pr or Nd and 1 to 2% too small with Dy to Tm, against 0.5% too large with Y, La or Lu. Tm's empty 4f level may really lie below the conduction band, and narrow the gap.", "The gap in r²SCAN+rVV10 is typically 20 to 30% too narrow, by our tests.", "With spin–orbit coupling a gap in r²SCAN+rVV10 is usually too narrow, so it needn't be nearer the real one than the gap without.", "Its values with spin–orbit coupling are our DFT code's without it, plus the changes that VASP finds in r²SCAN, since our DFT code can't add it with our PAW files that hold 4f electrons in the core."], "structure": {"cell": {"a": 6.869, "b": 3.965, "c": 7.804, "beta": 107.06}, "sites": [["Tl", "1a", 0, 0, 0], ["Tl", "1e", 0.5, 0.5, 0], ["Tb", "1f", 0, 0.5, 0.5], ["Tm", "1g", 0.5, 0, 0.5], ["S", "2m", 0.2378, 0, 0.6999], ["S", "2n", 0.2717, 0.5, 0.3021]], "relaxed_in": "r²SCAN+rVV10", "before_relaxation": {"source": "a calculated one from the Alexandria database", "space_group": "P2/m", "cell": {"a": 6.952, "b": 4.013, "c": 7.872, "beta": 107.1}, "sites": [["Tl", "1a", 0, 0, 0], ["Tl", "1e", 0.5, 0.5, 0], ["Tb", "1f", 0, 0.5, 0.5], ["Tm", "1g", 0.5, 0, 0.5], ["S", "2m", 0.2367, 0, 0.6977], ["S", "2n", 0.2721, 0.5, 0.3041]]}}, "values": {"formation_energy_eV_per_atom": -1.737, "energy_above_hull_meV_per_atom": 2, "band_gap_eV": 1.58, "gap_is_direct": false, "least_direct_gap_eV": 1.93, "density_g_per_cm3": 7.07, "volume_Å3_per_atom": 25.4, "magnetic_order_without_4f_moments": "none", "formation_energy_with_spin_orbit_eV_per_atom": -1.701, "band_gap_with_spin_orbit_eV": 1.46, "least_direct_gap_with_spin_orbit_eV": 1.88, "dimensions_of_bonding": 3, "is_polar": false, "nearest_neighbours_Å": {"Tm–S": 2.71, "Tb–S": 2.75, "Tl–S": 3.19}, "neighbours": {"Tl1": "6 S at 3.22 Å [TlS₆ octahedron, angles 76 to 104°]", "Tl2": "6 S at 3.19 Å [TlS₆ octahedron, angles 76 to 104°]", "Tb": "6 S at 2.75 Å [TbS₆ octahedron, angles 86 to 94°]", "Tm": "6 S at 2.71 Å [TmS₆ octahedron, angles 86 to 94°]", "S1": "1 Tm at 2.71 Å, 2 Tb at 2.75 Å and 3 Tl (2 at 3.19 and 1 at 3.22 Å)", "S2": "2 Tm at 2.71 Å, 1 Tb at 2.75 Å and 3 Tl (1 at 3.19 and 2 at 3.22 Å)"}, "shortest_distances_of_other_pairs_Å": {"Tl–Tl": 3.97, "Tb–Tb": 3.97, "Tm–Tm": 3.97, "Tb–Tm": 3.97}, "lowest_mixture_of_other_formulas": [{"formula": "TlTbS2", "space_group": "R-3m", "share_of_atoms": 0.5, "formation_energy_eV_per_atom": -1.734, "structure_is_from": "the Materials Project"}, {"formula": "TlTmS2", "space_group": "R-3m", "share_of_atoms": 0.5, "formation_energy_eV_per_atom": -1.743, "structure_is_from": "the Materials Project"}], "energy_above_that_mixture_meV_per_atom": 2}, "notes_on_the_results": {"notes": ["Through its 6 S, Tl1 shares edges with 6 Tl, 4 Tb and 2 Tm, and corners with 6 Tm. Through its 6 S, Tl2 shares edges with 6 Tl, 2 Tb and 4 Tm, and corners with 6 Tb. Through its 6 S, Tb shares edges with 6 Tl, 2 Tb and 4 Tm, and corners with 6 Tl. Through its 6 S, Tm shares edges with 6 Tl, 4 Tb and 2 Tm, and corners with 6 Tl.", "The formation energy is relative to hcp Tl, hcp Tb (taken without spin, though weak 5d moments would lower that metal by about 20 meV per atom in r²SCAN with 4f frozen), hcp Tm (taken without spin, though weak 5d moments would lower that metal by about 25 meV per atom in r²SCAN with 4f frozen) and orthorhombic S₈.", "No moments survive from a start with parallel spins.", "The band gap is indirect, from the zone-boundary point k = (0, 0, 0.5) to the zone-boundary point k = (0.5, 0.5, −0.5). The least direct gap lies at the zone-boundary point k = (0, 0, 0.5). Here k is in the reciprocal axes of the conventional cell.", "In VASP's r²SCAN, the gap with spin–orbit coupling is 1.51 eV, against 1.63 eV without it. Its band edges weren't searched for again with spin–orbit coupling, so its gap with that may be too wide."], "on_the_method": {"known_error": "On compounds with a large volume per atom in our tests, it missed measured formation enthalpies by 0.06 eV per atom and volumes by 1.7% on average. Its competing phases and elements may have used any of our builds. Put on one zero, their energies agreed within 0.13 meV per atom in nine of ten, but about one magnetic run in fifty ended in another state."}}, "run_times": {"relaxation_and_ground_state": ["The learned potential PET-OMat, first guess at the structure, which DFT may not use (8 atoms): 5 s on 4 vCPUs (AMD EPYC).", "Our DFT code, r²SCAN+rVV10 single point (8 atoms, 50 k-points, spin-polarised): 7 s on 4 vCPUs (AMD EPYC).", "Our DFT code, r²SCAN+rVV10 relaxation (8 atoms, 50 k-points, 5 steps): 13 s on 4 vCPUs (Intel Xeon).", "Our DFT code, r²SCAN+rVV10 relaxation (8 atoms, 200 k-points, 5 steps): 12 s on 16 vCPUs (Intel Xeon).", "Our DFT code, r²SCAN+rVV10 single point with band energies (8 atoms, 50 k-points, bands at 117 k-points): 8 s on 16 vCPUs (Intel Xeon).", "Our DFT code, r²SCAN+rVV10 single point with band energies (8 atoms, 50 k-points, bands at 21 k-points): 10 s on 4 vCPUs (Intel Xeon)."]}}